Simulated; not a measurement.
{"formula": "FeSn(BO3)2", "space_group": "P-1", "property": "effective masses", "method": {"name": "r²SCAN+U without spin–orbit coupling or phonons, as the bare bands' conductivity masses, averaged over each edge's carriers at 300 K", "program": "The DFT code and BoltzTraP2 26.3.1"}, "notes": ["A carrier's mass is the harmonic mean over directions.", "The distance to the next band is the least at one k-point, among the states within 0.1 eV of the edge.", "The moments are held in their order, which a real crystal may have lost at 300 K. Another order, even of nearly the same energy, can halve or double a heavy mass.", "Values are capped at 50 mₑ. A heavier mass is only rough, and the interpolation's noise can make it far too light.", "These masses can depend strongly on the U, and with the same U two codes differed by a quarter in one of our tests. Real carriers in such a crystal may hop as small polarons, which are left out.", "The remaining notes are on the crystal's structure and ground state.", "The crystal's structure is within 0.1 Å of space group R-3.", "In our tests on oxides, the gap in r²SCAN with a U missed measured ones by 0.5 eV on average, and was about as often too wide as too narrow.", "r²SCAN+U can choose the wrong magnetic order, or give one to a crystal that really has none.", "With a U, an order of the d orbitals can distort a crystal far more than it really does."], "caution": "Some of these results are doubtful; see the notes after them.", "values": {"electron_mass_mₑ": 0.64, "electron_masses_by_direction_mₑ": {"at 19° from the normal to the ac plane": 0.52, "at 11° from a": 0.54, "normal to the ab plane": 1.1}, "electron_density_of_states_mass_mₑ": 0.65, "effective_density_of_conduction_states_at_300_K_per_cm3": 1.3e+19, "distance_to_the_next_conduction_band_of_its_spin_eV": 0.92, "hole_mass_mₑ": 40, "hole_masses_by_direction_mₑ": {"at 9° from a": 24, "at 9° from [111]": 31, "at 15° from [01−1]": "over 50"}, "hole_density_of_states_mass_mₑ": 18, "effective_density_of_valence_states_at_300_K_per_cm3": 2e+21, "distance_to_the_next_valence_band_of_its_spin_eV": 1.21}, "structure": {"cell": {"a": 4.731, "b": 4.749, "c": 5.739, "alpha": 90.47, "beta": 113.99, "gamma": 119.7}, "sites": [["Fe", "1a", 0, 0, 0], ["Sn", "1g", 0, 0.5, 0.5], ["B", "2i", 0.4921, 0.2462, 0.7396], ["O", "2i", 0.2072, 0.9544, 0.742], ["O", "2i", 0.2133, 0.7464, 0.2599], ["O", "2i", 0.4835, 0.5314, 0.7401]], "relaxed_in": "r²SCAN+U (U = 2.5 eV on Fe)", "starting_structure": "a calculated one, made by putting other elements into a structure from the Materials Project or the Crystallography Open Database and relaxing it with the learned potential PET-OMat"}, "ground_state": {"method": "r²SCAN+U", "program": "dft", "energy_above_hull_meV_per_atom": 0, "magnetic_order": "antiferromagnetic"}, "notes_on_the_results": {"notes": ["Holes: 24.4 mₑ at 9° from a, 30.9 at 9° from [111] and 440 at 15° from [01−1], with a harmonic mean of 39.7. Their density-of-states mass, with all bands and valleys, is 18.5 mₑ. At the edge's own wavevector, the next band of its spin lies 1.35 eV lower. Among the states within 0.1 eV of the edge, that vertical distance falls to about 1.21 eV.", "The magnetic cell is twice as large as the crystal's primitive cell. That folds the bands, so the next band can be the same one, brought from another wavevector.", "The remaining notes are on the crystal's structure and ground state.", "The crystal's relaxation began in space group R-3 with 10 atoms in the primitive cell, and didn't keep that symmetry."], "on_the_method": {"known_error": "We have no test on magnets or on bands as narrow as its holes', whose masses depend strongly on the functional and the U, and whose real carriers often hop as small polarons."}}, "run_times": {"this_property": ["r²SCAN+U single point with band energies, 5 runs (20 atoms, 216 k-points, spin-polarised): from 33 s (bands at 141 k-points) to 54 s (bands at 320 k-points) on 16 vCPUs (AMD EPYC), summing to 3.5 min.", "BoltzTraP2, band interpolation and Boltzmann transport (20 atoms, 4 bands, 554 irreducible k-points): 10 s on 4 vCPUs (Intel Xeon).", "Together these used 56 vCPU-minutes."]}}